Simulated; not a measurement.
{"material": "amorphous SiO₂/largely crystalline HfO₂ with an oxide layer of 75% Nd and 25% In", "family": "dipole layers between amorphous silica and largely crystalline hafnia", "design": {"dopant": "In", "codopant": "Nd", "share": 75}, "added_cations_1e14_per_cm2": {"In": 1.81, "Nd": 5.44}, "method": "Learned potentials made this structure. NEP89 quenched the two films, and PET-MAD relaxed them, and then, with every mass set to 25 u, melted the middle of the stack at 5000 K, held it at 3200 K for 4.5 ps, cooled it to 1400 K in 9 ps and then to 100 K, and relaxed it. r²SCAN in our DFT code at 500 eV (PAW, Γ point, dipole correction) then relaxed it for up to 12 steps, towards 0.12 eV/Å. Atoms tagged 0 stayed where the potentials put them, and those tagged 2 moved as one body. The undoped stacks' and crystalline oxides' values were calculated beforehand in our DFT code, with the same PAW files. A threshold shift is the vacuum step of a blank, which is the same stack with a layer of HfO₂, less this stack's. The learned potential is poor for open 4f shells, so it melted La in place of Nd, and only the DFT relaxation tells the two apart. There Nd is trivalent, with its 4f electrons held in the core, so their levels are left out of the gap.", "check_against_measurements": "This method missed its check: for six elements, differences between mean shifts were 0.32 V off, where 0.25 was allowed and predicting no change gives 0.44. That supports a large change's direction, and not its size. The other quantities are unchecked. No measured shift was compared for In. No measured shift was compared for Nd.", "limits": "There is no silicon channel, gate metal or fixed charge, and the layer was put at the interface by hand. The potentials have no explicit long-range electrostatics. PET-MAD's energies favour large dipoles more than r²SCAN's do, so it probably exaggerates differences between layers. The slab's free faces can set its gap. The melt's height is fixed by an assumed volume for each oxide, which the added thickness mostly repeats.", "note": "This is one small glass. Its step scatters from glass to glass by 0.6 to 1.2 V, depending on the layer, so only the mean of many is a prediction. A state's shares are as our DFT code divides it among the atoms, and another division would give other shares.", "caution": "Some of these results are doubtful; see the notes after them.", "zero_of_the_shifts": "The blank only adds HfO₂ to HfO₂, which should shift nothing, yet its vacuum step lies 0.26 ± 0.05 V from that of the stack with no layer, for an unknown cause. So the zero of these shifts is unsure by about that much, and those from the blank were mostly more negative than the measured ones.", "threshold_shift_of_all_cells_V": {"mean": -0.506, "standard_error": 0.07, "cells": 128, "mean_from_the_stack_with_no_layer": -0.242}, "r2SCAN": {"vacuum_step_hafnia_less_silica_eV": -1.687, "slab_gap_eV": 3.632, "highest_filled_state_shares": {"O": 0.96, "Si": 0.01, "Hf": 0.03, "In": 0.0, "Nd": 0.01}, "lowest_empty_state_shares": {"O": 0.44, "Si": 0.0, "Hf": 0.39, "In": 0.01, "Nd": 0.16}, "threshold_shift_V": 0.719, "largest_force_left_eV_per_angstrom": 0.115, "dopants": {"In": {"effective_coordination_number": 5.28, "oxygen_bond_angstrom": 2.152, "share_of_its_oxygens_on_Si": 0.5, "share_of_its_oxygens_on_Hf": 0.6}, "Nd": {"effective_coordination_number": 5.56, "oxygen_bond_angstrom": 2.397, "share_of_its_oxygens_on_Si": 0.59, "share_of_its_oxygens_on_Hf": 0.53}}, "Si_O_Si_bridges": 38, "oxygens_on_one_Si": 20, "O_O_bonds": 0}, "structure_from_the_learned_potentials": {"cell_angstrom": [10.5, 10.5, 30.0], "elements": "O O O Si O O Si O O Si Si Si O O Si Si O Si O Si O Si Si Si O O Si O Si O O O Si Si O O Si O O Si O O Si O O O O O O O O O O Si O Si Si O O Si O O O O O O O O Si O O O O Hf Hf O O O O O O O O Hf Hf O O Hf O O O Hf O O O O Hf Hf O O O O Hf O Hf O O O Hf O Hf Hf O O O O O Hf Hf Hf O O O Hf Hf O O Hf O Hf O O O Hf O Hf O O O O Hf O Hf O O In Nd O O O Nd Nd O O O In Nd Nd O O O O Nd O", "tags": "01101111001111000100001000001101110101111011110100001100111001111000101021211221222121121211111111222211122221221211122112212211122222112112221111111111111111111111", "positions_angstrom": [[9.99, 1.163, 5.64], [6.788, 1.641, 14.43], [8.466, 4.701, 18.595], [6.334, 0.602, 7.43], [1.285, 0.525, 11.785], [4.236, 5.894, 17.066], [2.958, 3.253, 14.66], [6.146, 6.915, 12.61], [8.33, 4.993, 8.132], [7.31, 4.896, 9.396], [1.079, 2.881, 9.051], [4.256, 8.582, 10.114], [10.03, 7.931, 9.582], [0.325, 3.713, 10.202], [10.016, 8.405, 8.02], [2.273, 7.023, 7.25], [2.165, 5.665, 6.352], [0.297, 4.769, 11.464], [5.89, 4.426, 8.716], [10.462, 2.546, 6.429], [2.137, 4.033, 8.421], [7.879, 7.685, 6.206], [6.666, 5.768, 13.653], [8.198, 4.75, 6.516], [9.816, 9.944, 7.52], [5.176, 10.099, 6.878], [4.969, 8.501, 7.1], [7.59, 0.715, 6.411], [7.49, 2.243, 15.742], [1.699, 5.717, 11.296], [8.616, 7.689, 7.644], [7.444, 3.823, 16.129], [4.133, 3.217, 11.678], [0.761, 8.622, 15.682], [2.608, 6.528, 8.775], [7.745, 3.776, 10.448], [9.007, 10.452, 6.195], [5.715, 2.949, 11.802], [3.174, 9.812, 10.142], [7.322, 3.256, 11.931], [4.057, 8.244, 13.475], [3.49, 7.952, 6.655], [8.893, 7.189, 10.585], [0.317, 3.89, 12.788], [8.239, 1.94, 12.138], [1.916, 1.565, 9.442], [8.546, 9.016, 5.443], [0.217, 5.138, 17.219], [6.987, 0.029, 8.795], [0.841, 7.789, 7.299], [8.214, 6.169, 5.673], [1.482, 3.083, 6.068], [7.534, 6.392, 10.025], [5.485, 8.4, 12.774], [6.249, 7.796, 6.362], [5.566, 3.624, 7.317], [2.945, 5.867, 10.235], [7.415, 4.5, 12.967], [3.458, 3.665, 13.128], [2.477, 4.132, 6.836], [10.492, 2.224, 8.012], [3.604, 1.744, 11.294], [5.396, 9.014, 11.206], [3.739, 7.179, 10.83], [9.694, 5.96, 11.332], [5.664, 2.043, 7.63], [4.088, 3.887, 6.689], [4.992, 8.235, 8.689], [2.453, 0.715, 10.721], [6.736, 4.058, 6.269], [3.799, 4.497, 10.658], [9.41, 3.754, 6.086], [3.614, 0.427, 22.543], [1.327, 1.833, 19.324], [2.201, 5.684, 23.028], [7.959, 9.785, 15.875], [4.146, 10.39, 15.912], [8.822, 2.185, 24.508], [8.824, 9.181, 24.509], [5.853, 3.882, 18.458], [1.086, 0.434, 22.743], [6.337, 3.936, 22.743], [0.764, 9.185, 24.555], [9.628, 3.32, 17.404], [10.118, 0.434, 24.135], [3.038, 0.771, 18.648], [6.047, 0.201, 19.541], [2.202, 9.184, 23.028], [7.749, 6.485, 14.608], [8.823, 5.686, 24.51], [7.728, 2.639, 20.745], [9.147, 4.283, 20.525], [0.003, 3.345, 19.426], [6.36, 9.584, 13.442], [10.066, 6.142, 20.136], [4.329, 8.733, 19.446], [6.519, 5.619, 19.131], [6.057, 10.421, 15.32], [8.865, 7.428, 22.551], [3.572, 9.182, 24.501], [8.866, 0.429, 22.552], [0.764, 2.185, 24.556], [2.308, 5.273, 17.358], [2.192, 9.019, 20.93], [3.718, 3.949, 20.396], [6.338, 0.436, 22.743], [3.613, 3.931, 22.545], [1.085, 3.934, 22.74], [4.866, 7.434, 24.13], [0.171, 0.324, 19.629], [7.454, 9.185, 23.036], [2.2, 2.185, 23.028], [9.432, 8.494, 18.849], [6.012, 2.184, 24.556], [7.464, 5.562, 20.854], [4.748, 5.824, 20.068], [2.369, 2.316, 20.946], [4.865, 0.433, 24.128], [10.118, 3.933, 24.134], [4.194, 0.255, 20.187], [5.835, 8.387, 16.018], [1.087, 7.433, 22.742], [6.339, 7.436, 22.745], [6.689, 2.018, 19.13], [4.866, 3.934, 24.129], [6.012, 5.684, 24.557], [6.578, 1.414, 16.876], [9.616, 6.554, 18.271], [0.798, 2.003, 17.307], [7.452, 2.185, 23.035], [3.571, 2.182, 24.499], [3.572, 5.685, 24.5], [0.765, 5.683, 24.555], [10.118, 7.433, 24.134], [4.876, 2.272, 20.327], [3.206, 7.299, 20.329], [3.615, 7.43, 22.544], [1.936, 2.001, 14.65], [2.199, 6.927, 18.549], [8.863, 3.932, 22.552], [7.453, 5.685, 23.037], [6.012, 9.186, 24.556], [7.718, 7.819, 16.007], [2.38, 5.535, 20.983], [7.535, 6.864, 17.803], [5.398, 4.319, 16.297], [10.316, 8.852, 20.769], [2.709, 3.824, 18.637], [8.584, 1.912, 18.324], [9.918, 7.844, 16.381], [10.461, 1.495, 13.38], [2.976, 6.336, 13.625], [2.371, 4.645, 15.298], [4.088, 2.791, 15.738], [1.897, 7.472, 15.404], [2.514, 0.974, 16.447], [7.422, 10.398, 10.989], [9.607, 10.447, 17.416], [5.297, 5.344, 14.435], [9.141, 2.057, 15.73], [1.464, 9.557, 16.901], [0.262, 9.755, 14.666], [3.774, 8.384, 17.097], [8.388, 8.457, 11.427]]}, "structure_after_r2SCAN": {"cell_angstrom": [10.5, 10.5, 30.0], "elements": "O O O Si O O Si O O Si Si Si O O Si Si O Si O Si O Si Si Si O O Si O Si O O O Si Si O O Si O O Si O O Si O O O O O O O O O O Si O Si Si O O Si O O O O O O O O Si O O O O Hf Hf O O O O O O O O Hf Hf O O Hf O O O Hf O O O O Hf Hf O O O O Hf O Hf O O O Hf O Hf Hf O O O O O Hf Hf Hf O O O Hf Hf O O Hf O Hf O O O Hf O Hf O O O O Hf O Hf O O In Nd O O O Nd Nd O O O In Nd Nd O O O O Nd O", "tags": "01101111001111000100001000001101110101111011110100001100111001111000101021211221222121121211111111222211122221221211122112212211122222112112221111111111111111111111", "positions_angstrom": [[9.99, 1.163, 5.64], [6.907, 1.894, 14.301], [8.71, 5.005, 18.356], [6.334, 0.602, 7.43], [1.342, 0.589, 11.725], [4.388, 6.15, 16.772], [3.025, 3.461, 14.507], [6.298, 7.01, 12.517], [8.33, 4.993, 8.132], [7.31, 4.896, 9.396], [1.098, 2.878, 9.038], [4.325, 8.646, 10.121], [10.056, 7.924, 9.566], [0.384, 3.702, 10.221], [10.016, 8.405, 8.02], [2.273, 7.023, 7.25], [2.165, 5.665, 6.352], [0.36, 4.794, 11.454], [5.89, 4.426, 8.716], [10.462, 2.546, 6.429], [2.137, 4.033, 8.421], [7.879, 7.685, 6.206], [6.838, 5.86, 13.554], [8.198, 4.75, 6.516], [9.816, 9.944, 7.52], [5.176, 10.099, 6.878], [4.969, 8.501, 7.1], [7.59, 0.715, 6.411], [7.658, 2.479, 15.592], [1.78, 5.724, 11.312], [8.616, 7.689, 7.644], [7.635, 4.053, 15.996], [4.228, 3.305, 11.588], [0.96, 8.874, 15.437], [2.608, 6.528, 8.775], [7.801, 3.766, 10.406], [9.007, 10.452, 6.195], [5.793, 2.995, 11.77], [3.26, 9.88, 10.143], [7.406, 3.266, 11.9], [4.305, 8.383, 13.514], [3.49, 7.952, 6.655], [8.921, 7.191, 10.568], [0.355, 3.943, 12.787], [8.331, 1.937, 12.064], [1.968, 1.568, 9.372], [8.546, 9.016, 5.443], [0.423, 5.4, 16.99], [6.987, 0.029, 8.795], [0.841, 7.789, 7.299], [8.214, 6.169, 5.673], [1.482, 3.083, 6.068], [7.55, 6.39, 10.033], [5.687, 8.51, 12.731], [6.249, 7.796, 6.362], [5.566, 3.624, 7.317], [2.996, 5.921, 10.224], [7.547, 4.552, 12.89], [3.562, 3.852, 13.0], [2.477, 4.132, 6.836], [10.492, 2.224, 8.012], [3.642, 1.852, 11.233], [5.505, 9.088, 11.164], [3.758, 7.254, 10.855], [9.751, 5.97, 11.29], [5.664, 2.043, 7.63], [4.088, 3.887, 6.689], [4.992, 8.235, 8.689], [2.518, 0.782, 10.68], [6.736, 4.058, 6.269], [3.909, 4.585, 10.573], [9.41, 3.754, 6.086], [3.976, 0.83, 22.264], [1.586, 2.171, 19.093], [2.564, 6.086, 22.748], [8.173, 10.065, 15.799], [4.374, 10.617, 15.702], [9.184, 2.588, 24.228], [9.186, 9.584, 24.229], [6.049, 4.199, 18.338], [1.448, 0.837, 22.463], [6.7, 4.338, 22.464], [1.126, 9.588, 24.275], [9.82, 3.584, 17.166], [10.48, 0.836, 23.855], [3.284, 1.118, 18.41], [6.346, 0.445, 19.441], [2.564, 9.586, 22.749], [7.907, 6.612, 14.498], [9.185, 6.088, 24.23], [8.005, 2.983, 20.519], [9.438, 4.628, 20.26], [0.239, 3.651, 19.164], [6.603, 9.724, 13.313], [10.375, 6.458, 19.886], [4.562, 9.029, 18.952], [6.822, 5.958, 18.893], [6.281, 10.636, 15.186], [9.228, 7.831, 22.271], [3.934, 9.584, 24.222], [9.228, 0.832, 22.272], [1.126, 2.587, 24.276], [2.484, 5.542, 17.13], [2.61, 9.437, 20.641], [4.05, 4.282, 20.096], [6.7, 0.839, 22.463], [3.975, 4.334, 22.265], [1.447, 4.336, 22.46], [5.228, 7.836, 23.85], [0.472, 0.636, 19.42], [7.816, 9.588, 22.756], [2.562, 2.588, 22.748], [9.744, 8.83, 18.612], [6.374, 2.587, 24.277], [7.77, 5.948, 20.599], [5.046, 6.213, 19.789], [2.64, 2.731, 20.683], [5.227, 0.836, 23.849], [10.48, 4.336, 23.854], [4.429, 0.501, 19.913], [6.083, 8.603, 15.838], [1.449, 7.836, 22.462], [6.701, 7.838, 22.465], [6.936, 2.261, 18.95], [5.228, 4.336, 23.849], [6.374, 6.086, 24.277], [6.724, 1.698, 16.746], [9.905, 6.878, 18.029], [0.994, 2.25, 17.088], [7.814, 2.588, 22.755], [3.933, 2.585, 24.219], [3.935, 6.088, 24.22], [1.128, 6.085, 24.275], [10.48, 7.836, 23.854], [5.103, 2.527, 20.052], [3.518, 7.642, 19.982], [3.977, 7.832, 22.264], [2.047, 2.182, 14.481], [2.393, 7.241, 18.265], [9.225, 4.335, 22.272], [7.815, 6.087, 22.757], [6.374, 9.589, 24.276], [7.965, 8.078, 15.79], [2.712, 5.905, 20.699], [7.831, 7.206, 17.604], [5.548, 4.482, 16.179], [10.699, 9.17, 20.498], [2.96, 4.126, 18.394], [8.829, 2.154, 18.109], [10.157, 8.084, 16.165], [10.566, 1.63, 13.281], [3.226, 6.46, 13.455], [2.468, 4.882, 15.088], [4.141, 3.024, 15.624], [2.079, 7.726, 15.104], [2.778, 1.235, 16.27], [7.532, 10.425, 10.955], [9.927, 10.737, 17.193], [5.444, 5.439, 14.293], [9.305, 2.26, 15.528], [1.708, 9.806, 16.627], [0.335, 10.014, 14.5], [3.94, 8.552, 16.685], [8.453, 8.472, 11.41]]}, "notes_on_the_results": {"known_limit": "Where our DFT code holds a lanthanide's 4f shell in the core, it uses pslibrary's PAW files with an added f projector. That projector was set by agreement with VASP, so a repeat in VASP isn't wholly independent. "}, "run_times": ["melt and quench of 2 cells with the learned potential PET-MAD, 64 runs (164 atoms): 2,383 to 6,488 s each on 4 vCPUs (AMD EPYC, Intel Xeon).", "r²SCAN relaxation in our DFT code, 128 runs (164 atoms): 178 to 1,226 s each on 16 vCPUs (AMD EPYC, Intel Xeon).", "HSE06 single point in our DFT code, 4 runs (164 atoms): 500 to 1,017 s each on 16 vCPUs (AMD EPYC, Intel Xeon)."]}